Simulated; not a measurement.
{"formula": "Rb2AgTaS4", "space_group": "Fddd", "property": "Seebeck coefficient against doping and temperature", "of": {"carriers": "holes"}, "method": {"name": "Boltzmann equation at a constant relaxation time, on r²SCAN's bands with spin–orbit coupling and without rVV10", "program": "The DFT code and BoltzTraP2 26.3.1", "known_error": "In our only tests with gaps over 1 eV in r²SCAN, on three oxides and TiCoSb, whose gaps reach 2.2 eV, it fell short of all 14 measured coefficients, typically by a third. Our checks add no k-points between the lines that a note describes, so a value can occasionally be off by several times what they show, above all where many bands cross near an edge, as in a supercell."}, "notes": ["Each mass is that of one parabolic band with as many holes and the same conductivity or Seebeck coefficient.", "While one sign of carrier conducts, the coefficient depends on how the relaxation time changes with energy, and not on its length. The second set of values has scattering in proportion to the density of states, which in doped crystals missed measurements by more, nearly always falling short, and sometimes had the wrong sign.", "Doping only moves the Fermi level in the static crystal's bands, which is crude at 10²¹ per cm³. Phonon drag and polarons are left out, and whether the crystal can be so doped or so heated isn't calculated.", "The remaining notes are on the crystal's structure and ground state.", "r²SCAN+rVV10 puts Cu's and Ag's filled d levels too high, so such a compound's gap is typically 0.6 to 1.1 eV too narrow, and can close."], "caution": "Some of these results are doubtful; see the notes after them.", "structure": {"origin_choice": 2, "cell": {"a": 5.923, "b": 13.451, "c": 23.282}, "sites": [["Rb", "16g", 0.125, 0.125, 0.4443], ["Ag", "8a", 0.125, 0.125, 0.125], ["Ta", "8b", 0.125, 0.125, 0.625], ["S", "32h", 0.09, 0.274, 0.9322]], "relaxed_in": "r²SCAN+rVV10", "starting_structure": "a measured one from the Crystallography Open Database"}, "values": {"net_doping_per_cm3": [1e+18, 1e+19, 1e+20, 1e+21], "seebeck_coefficient_microvolt_per_K": {"300 K": [641, 443, 251, 95], "600 K": [734, 536, 340, 156], "900 K": [781, 582, 385, 193]}, "seebeck_coefficient_with_scattering_by_density_of_states_microvolt_per_K": {"300 K": [580, 383, 192, 62], "600 K": [682, 484, 289, 120], "900 K": [738, 540, 343, 158]}, "seebeck_coefficient_by_axis_microvolt_per_K": {"a": {"300 K": [656, 459, 267, 109], "600 K": [750, 552, 355, 167], "900 K": [793, 594, 396, 202]}, "b": {"300 K": [613, 415, 219, 40], "600 K": [686, 487, 290, 105], "900 K": [729, 530, 333, 141]}, "c": {"300 K": [598, 400, 206, 41], "600 K": [673, 475, 278, 91], "900 K": [718, 519, 322, 130]}}, "conductivity_over_relaxation_time_1e18_per_ohm_m_s": {"300 K": [0.016, 0.16, 1.5, 12], "600 K": [0.012, 0.12, 1.2, 11], "900 K": [0.011, 0.11, 1.1, 9.9]}, "conductivity_over_relaxation_time_by_axis_1e18_per_ohm_m_s": {"a": {"300 K": [0.031, 0.31, 3.1, 29], "600 K": [0.029, 0.29, 2.9, 27], "900 K": [0.026, 0.26, 2.6, 25]}, "b": {"300 K": [0.011, 0.11, 1.0, 5.5], "600 K": [0.0065, 0.064, 0.62, 4.3], "900 K": [0.0044, 0.044, 0.42, 3.3]}, "c": {"300 K": [0.0042, 0.042, 0.38, 1.8], "600 K": [0.0022, 0.022, 0.21, 1.4], "900 K": [0.0014, 0.014, 0.14, 1.0]}}, "fermi_level_below_the_valence_band_top_eV": {"300 K": [-0.13, -0.07, 0.0, 0.09], "600 K": [-0.32, -0.2, -0.08, 0.07], "900 K": [-0.53, -0.35, -0.17, 0.03]}, "conductivity_mass_in_electron_masses": {"300 K": [1.8, 1.8, 1.9, 2.3], "600 K": [2.3, 2.3, 2.3, 2.6], "900 K": [2.6, 2.6, 2.6, 2.8]}, "seebeck_mass_in_electron_masses": {"300 K": [3.1, 3.1, 3.2, 3.4], "600 K": [3.2, 3.2, 3.2, 3.2], "900 K": [3.1, 3.1, 3.1, 3.0]}, "highest_power_factor_over_relaxation_time_1e10_W_per_m_K2_s": {"300 K": 12, "600 K": 27, "900 K": 37}, "doping_at_that_power_factor_per_cm3": {"300 K": 4e+20, "600 K": 9e+20, "900 K": 1e+21}, "seebeck_coefficient_at_that_power_factor_microvolt_per_K": {"300 K": 146, "600 K": 162, "900 K": 193}, "gap_of_these_bands_eV": 2.81}, "ground_state": {"method": "r²SCAN+rVV10", "program": "dft", "energy_above_hull_meV_per_atom": 0, "magnetic_order": "none"}, "notes_on_the_results": {"notes": ["The bands have a gap of 2.81 eV, against a gap of 2.83 eV without spin–orbit coupling.", "Within 0.3 eV of their top, the valence bands have maxima at a point near k = (0.5, 0, 0) (2 valleys), at a point near k = (0.53, 0, 1) (2 valleys, 0.07 eV lower), at the zone-boundary point k = (0.5, 0.5, 0.5) (2 valleys, 0.16 eV lower) and at the zone-boundary point k = (0.5, 0.5, 0.5) (2 valleys, 0.26 eV lower). Here k is in the reciprocal axes of the conventional cell. Valleys with a barrier of under 15 meV between them count as one. Where two bands cross, the interpolation can make the crossing look like a valley.", "The sums count the calculated bands' states within 1.2 eV of the band edges, with BoltzTraP2's limit on the Fermi function's argument (fd._FD_XMAX) set to 60. For the second set, our script finds the mean squared velocity at each energy in bins of 0.005 meV, on up to eight randomly shifted k-meshes.", "BoltzTraP2 interpolated the bands from 455 k-points that symmetry leaves distinct, and misses further points near the edges by about 1 meV. The crystal's lattice planes lie up to 11.6 Å apart, so each k-point near a band edge was put on a line of 16 across the zone, at right angles to those planes. As a check, the sums were repeated with lines of half as many, and with a Fourier series that is smoother from one line to the next, each time with other random shifts. That changes the given tables of Seebeck coefficients and conductivities by 4% or less, with a coefficient's size taken as at least 86 μV/K and at most 500.", "The values without an axis are for grains of all orientations side by side. It can conduct under 5% as well along c as it does at best, so the coefficient there is of little use.", "The highest power factor is sought among the dopings of 10¹⁷ to 10²¹ per cm³ that give the coefficient the carriers' own sign, and leave the Fermi level within 0.5 eV of the gap. At 900 K it is still rising at one of those limits."]}, "run_times": {"this_property": ["r²SCAN single point, 2 runs (16 atoms): 15 s (20 k-points) and 28 s (120 k-points) on 4 vCPUs (AMD EPYC).", "r²SCAN single point with band energies, 3 runs (16 atoms, 20 k-points): from 8 s (bands at 46 k-points) to 14 s (bands at 36 k-points) on 16 vCPUs, summing to 33 s.", "r²SCAN+SOC single point with band energies, 2 runs (16 atoms, 20 k-points): 23 s (bands at 32 k-points) and 1.7 min (bands at 102 k-points) on 16 vCPUs (AMD EPYC).", "r²SCAN+SOC single point with band energies, 2 runs (16 atoms, 20 k-points): 1.9 min (bands at 178 k-points) and 2.5 min (bands at 177 k-points) on 16 vCPUs (Intel Xeon).", "BoltzTraP2, band interpolation and Boltzmann transport, 3 runs (16 atoms, 17 bands): from 17 s (253 irreducible k-points) to 34 s (455 irreducible k-points) on 4 vCPUs (AMD EPYC), summing to 71 s.", "BoltzTraP2, band interpolation and search for valleys (16 atoms, 17 bands, 106 irreducible k-points): 2 s on 4 vCPUs (AMD EPYC).", "Together these used 2.0 vCPU-hours."]}}